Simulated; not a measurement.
{"formula": "KAu2PuBr8", "space_group": "P-1", "property": "Bader charges", "method": {"name": "r²SCAN+rVV10, with Bader's analysis of the density", "program": "our DFT code", "known_error": "In our tests on over 100 crystals, our DFT code's and VASP's mean charges of an element differed by 0.01 e in the median, and by about 0.3 e at most, in perchlorates, where our DFT code's match a calculation with all the electrons."}, "notes": ["Sites are numbered by element in the order of the structure's list, and are given only where an element's atoms differ by 0.05 e or more.", "A Bader charge is not an oxidation state: in a salt it's usually smaller, and in an alloy it also counts how the atoms share the space.", "Our own script averages the atoms' charges, and gives any maximum of the density on a bond between two like atoms of a non-metal or metalloid to those atoms.", "The values leave out spin–orbit coupling.", "The remaining notes are on the crystal's structure and ground state.", "A partly filled 5f shell has several states in r²SCAN, and a calculation can end in one that is up to 0.1 eV per atom above the lowest, with another gap and another ranking of the magnetic orders.", "r²SCAN puts the filled 5f levels of plutonium too high and the empty ones too low, so the real gap may be much wider than r²SCAN's, as it was by 1.5 to 2 eV in our tests of three dioxides.", "r²SCAN+rVV10 can choose the wrong magnetic order, or give one to a crystal that really has none."], "caution": "The crystal's structure or ground state is in some doubt; see the notes after the results.", "structure": {"cell": {"a": 7.244, "b": 6.958, "c": 8.925, "alpha": 93.82, "beta": 103.94, "gamma": 114.65}, "sites": [["K", "1a", 0, 0, 0], ["Au", "2i", 0.4738, 0.4536, 0.7919], ["Pu", "1b", 0, 0, 0.5], ["Br", "2i", 0.2405, 0.4542, 0.5415], ["Br", "2i", 0.235, 0.5136, 0.9883], ["Br", "2i", 0.2498, 0.949, 0.7642], ["Br", "2i", 0.2541, 0.9596, 0.3335]], "relaxed_in": "r²SCAN+rVV10", "starting_structure": "a calculated one from the Alexandria database"}, "values": {"mean_charges_e": {"K": 0.84, "Au": 0.31, "Pu": 2.05, "Br": -0.44}, "charges_of_unlike_sites_e": {"Br1": -0.37, "Br2": -0.26, "Br3": -0.56, "Br4": -0.57}, "mean_basin_volumes_Å3": {"K": 21.3, "Au": 28.2, "Pu": 19.0, "Br": 36.2}}, "ground_state": {"method": "r²SCAN+rVV10", "program": "our DFT code", "energy_above_hull_meV_per_atom": 105, "magnetic_order": "antiferromagnetic"}, "notes_on_the_results": {"notes": ["The remaining notes are on the crystal's structure and ground state.", "The ground state's moments on plutonium are the spins alone, without the orbital moments that spin–orbit coupling brings. The real moments on plutonium, and their order, may be quite different, or they may vanish."]}, "run_times": {"this_property": ["Our DFT code, r²SCAN+rVV10 single point with Bader charges (24 atoms, 140 k-points, spin-polarised): 1.8 min on 16 vCPUs (AMD EPYC)."]}}